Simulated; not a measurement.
{"formula": "VMoO5", "space_group": "P4/nmm", "property": "relaxed structure and ground state", "method": {"name": "PBE", "program": "VASP 6.6.1", "in_general": "The crystal is relaxed with density functional theory in VASP, a plane-wave PAW code, using PBE, a GGA functional, with spin. DFT starts from a learned potential's guess (PET-MAD or PET-OMat) where that lies near the starting structure, and from the starting structure too where the guess goes far. A few collinear magnetic orders are tried wherever a moment survives, and the relaxation keeps the starting symmetry unless such an order lowers it. All this is at 0 K, for perfectly ordered crystals, without zero-point energy, spin–orbit coupling, a Hubbard U or long-range dispersion forces. VASP gives the energies, forces and stresses, and our own optimiser moves the atoms and the cell, with the stress corrected for the finite cutoff."}, "values": {"volume_Å3_per_atom": 15.23, "density_g_per_cm3": 3.53, "formation_energy_eV_per_atom": -2.155, "band_gap_eV": 0.72, "least_direct_gap_eV": 0.72, "magnetic_order": "antiferromagnetic", "net_spin_moment_μB_per_formula_unit": 0.0, "largest_atomic_spin_moment_μB": 0.49}, "structure": {"origin_choice": 2, "cell": {"a": 6.658, "c": 4.809}, "sites": [["V", "2c", 0.25, 0.25, 0.3202], ["Mo", "2a", 0.75, 0.25, 0], ["O", "2c", 0.25, 0.25, 0.6517], ["O", "8i", 0.25, 0.5328, 0.2157]], "relaxed_in": "PBE", "starting_structure": "a measured one from the Crystallography Open Database", "before_relaxation": {"space_group": "P4/n", "origin_choice": 2, "cell": {"a": 6.608, "c": 4.265}, "sites": [["V", "2c", 0.25, 0.25, 0.3395], ["Mo", "2a", 0.25, 0.75, 0], ["O", "2c", 0.25, 0.25, 0.7327], ["O", "8g", 0.0377, 0.7034, 0.7597]]}}, "measured": ["The calculation began from the structure of COD 1535988 (Acta Chemica Scandinavica 20, 722, 1966)."], "notes_on_the_results": {"notes": ["Relaxed VMoO₅: space group P4/nmm, 14 atoms in the primitive cell, 15.23 Å³ per atom, 3.53 g/cm³", "The crystal began in space group P4/n with 14 atoms in the primitive cell, and ended within 0.03 Å of this higher symmetry.", "Neighbours: V has 5 O (1 at 1.59 and 4 at 1.95 Å) [VO₅ square pyramid]. Mo has 4 O at 1.78 Å [MoO₄ tetrahedron]. O1 has 1 V at 1.59 Å. O2 has 1 Mo at 1.78 Å and 1 V at 1.95 Å (Mo–O–V 159°). The shortest V–Mo distance is 3.67 Å.", "The strongest bonds, judged by their lengths, form layers, and the shortest contact between those is V–O at 3.21 Å.", "DFT ends in this structure both from the starting structure and from a learned potential's guess.", "Formation energy: −2.155 eV per atom, from bcc V (space group Im-3m), bcc Mo (space group Im-3m) and O₂ molecules.", "Magnetism: antiferromagnetic, with no net moment. Spins are parallel out to 4.81 Å, and opposed in all of the V–V pairs at 5.02 Å and in all at 5.63 Å. The spins form alternating (100) layers, 3.3 Å apart. The moments within atomic spheres, whose radii are about 0.4 of each atom's shortest bond and so grow with it, are V ±0.49, O1 ±0.06 μB.", "No state is clearly lower than this one, of those found from 15 collinear starts. On the structure relaxed from parallel spins, rougher runs with fewer k-points give the states these energies in meV per V, by the share of V–V pairs that are opposed: all at 4.81 Å and none at 5.02 Å, −79; this order (none at 4.81 Å and all at 5.02 Å), −78; all at 4.81 Å and half at 5.02 Å, −34; none at 4.81 Å and half at 5.02 Å, −33; parallel, 0. With each relaxed and with the full k-points, this state lies 76 meV per V below parallel spins. The list leaves out further states, from 0.0 up. In the list, the state at 0 is a metal.", "Band gap (PBE): 0.72 eV, direct, at M. The valence bands are as high at A, to within 0.01 eV."]}, "run_times": {"this_calculation": ["VASP, PBE single point, 10 runs (14 atoms, light settings): from 40 s (24 k-points, spin-polarised) to 2.2 min (72 k-points, spin-polarised) on 16 vCPUs, summing to 11 min.", "VASP, PBE single point, 8 runs (28 atoms, spin-polarised, light settings): from 1.9 min (36 k-points) to 5.0 min (32 k-points) on 32 vCPUs, summing to 25 min.", "The learned potential PET-OMat, finite-difference Hessian to precondition DFT's relaxation, 14 runs: from 9 s (14 atoms) to 14 s (28 atoms) on 4 vCPUs (AMD EPYC), summing to 2.6 min.", "VASP, PBE relaxation, 12 runs (14 atoms): from 3.2 min (48 k-points, spin-polarised, 3 steps) to 28 min (128 k-points, spin-polarised, 16 steps) on 16 vCPUs, summing to 1.9 h.", "VASP, PBE relaxation, 2 runs (28 atoms, spin-polarised): 11 min (75 k-points, 3 steps) and 16 min (36 k-points, 6 steps) on 32 vCPUs (AMD EPYC).", "VASP, PBE single point with band energies (14 atoms, 96 k-points, bands at 104 k-points, spin-polarised): 7.2 min on 16 vCPUs (AMD EPYC).", "Together these used 64 vCPU-hours."]}}